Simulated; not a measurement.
{"formula": "PbGa2S4", "space_group": "Fddd", "property": "spin–orbit splittings at the band edges", "method": {"name": "r²SCAN with spin–orbit coupling", "program": "dft", "known_error": "In our tests on 11 semiconductors with no atom heavier than tellurium, r²SCAN's split-off energies were typically 5% under the measured ones (in Carrier and Wei, arXiv:cond-mat/0403409), while its gaps are usually too narrow, and its spin splittings have had only one test against measurement (Sakano et al., arXiv:1205.3005)."}, "notes": ["The bands, and so the gap, were made self-consistent with spin–orbit coupling, with no atom moved.", "The crystal has an inversion, which with time reversal keeps every level twofold, so no band's spins are split.", "Coordinates of k are in the reciprocal axes of the conventional cell.", "The remaining notes are on the crystal's structure and ground state.", "The gap in r²SCAN is typically 20 to 30% too narrow, by our tests.", "With spin–orbit coupling a gap in r²SCAN is usually too narrow, so it needn't be nearer the real one than the gap without."], "caution": "The crystal's structure or ground state is in some doubt; see the notes after the results.", "structure": {"origin_choice": 2, "cell": {"a": 12.223, "b": 20.526, "c": 20.923}, "sites": [["Pb", "8a", 0.125, 0.125, 0.125], ["Pb", "8b", 0.125, 0.125, 0.625], ["Pb", "16g", 0.125, 0.125, 0.3728], ["Ga", "32h", 0.0858, 0.3039, 0.2499], ["Ga", "32h", 0.1236, 0.2626, 0.7504], ["S", "32h", 0.0008, -0.0001, 0.9176], ["S", "32h", 0.001, 0.2503, 0.6679], ["S", "32h", 0.005, 0.3449, 0.4992], ["S", "32h", 0.0152, 0.0778, 0.7509]], "relaxed_in": "r²SCAN", "starting_structure": "a calculated one from the Materials Project"}, "values": {"r²SCAN_gap_without_the_coupling_eV": 2.77, "r²SCAN_gap_with_the_coupling_eV": 2.34, "valence_top_at": "near k = (0.33, 0, 0)", "conduction_bottom_at": "near k = (0.5, 0, 0)", "valence_spin_splitting_meV": 0, "valence_spin_splitting_coefficient_α_eV_Å": 0, "conduction_spin_splitting_meV": 0, "conduction_spin_splitting_coefficient_α_eV_Å": 0}, "measured": ["The measured band gap is 2.85 eV, an indirect gap, at room temperature, by optical absorption, on a single crystal, taken here to be of the form with space group Fddd (Garcia-Sanchez et al., Journal of Materials Chemistry C, 2023).", "A measured gap includes the effects of vibrations and of spin–orbit coupling, which usually narrow it, and an optical one is lower again by the exciton's binding. Where the gap is indirect, a value that isn't said to be direct or indirect may be the lowest direct gap.", "Measured: band gap 2.38 eV (orthorhombic).", "Measured: band gap 2.67 eV (orthorhombic)."], "ground_state": {"method": "r²SCAN", "program": "dft", "energy_above_hull_meV_per_atom": 0, "magnetic_order": "none"}, "notes_on_the_results": {"notes": ["Without the coupling, neither edge is a threefold level that lies clear of the other bands, so no split-off energy is given.", "The remaining notes are on the crystal's structure and ground state.", "Learned potentials relaxed some other structures of this formula and put them higher, and DFT didn't calculate them, so one may still be lower.", "The ground state's band edges weren't searched for again with spin–orbit coupling, so its gap with that may be too wide."]}, "run_times": {"this_property": ["r²SCAN+SOC single point with band energies (56 atoms, 2×2×2 k-mesh, with a search for the band edges over many further k-points): 45 s on 16 vCPUs (AMD EPYC)."]}}